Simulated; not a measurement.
{"formula": "LaAu4GaAl8", "space_group": "I4/mmm", "property": "Mössbauer parameters", "of": {"nucleus": "197Au"}, "method": {"name": "r²SCAN", "program": "dft", "known_error": "Those of linear gold(I) were 11 to 38% too small, and those of square-planar gold(III) up to 1.9 mm/s off, most of all where the measured one is near zero."}, "notes": ["Spin–orbit coupling is left out, which can move the gradients at and beside Au. In our tests it moved some heavy elements' by next to nothing, and Bi's in Bi₂Se₃ by over half.", "The line was fitted to shifts from −1.47 to +2.45 mm/s, so one outside that range may be further off."], "caution": "Some of these results are doubtful; see the notes after them.", "structure": {"cell": {"a": 6.071, "c": 28.763}, "sites": [["La", "4d", 0, 0.5, 0.25], ["Au", "2a", 0, 0, 0], ["Au", "2b", 0, 0, 0.5], ["Au", "4e", 0, 0, 0.2044], ["Au", "8g", 0, 0.5, 0.1032], ["Ga", "4e", 0, 0, 0.2931], ["Al", "16m", 0.2509, 0.2509, 0.3458], ["Al", "16m", 0.2496, 0.2496, 0.4483]], "relaxed_in": "r²SCAN", "starting_structure": "a guess, made by putting other elements into another crystal's structure, and relaxing or resizing it with learned potentials"}, "values": {"sites": {"Au1": {"isomer_shift_mm_per_s": null, "quadrupole_splitting_mm_per_s": null}, "Au2": {"isomer_shift_mm_per_s": null, "quadrupole_splitting_mm_per_s": null}, "Au3": {"isomer_shift_mm_per_s": null, "quadrupole_splitting_mm_per_s": -0.74, "Vzz_1e21_V_per_m2": -7.02, "asymmetry": 0, "Vzz_axis": "along c (towards a neighbouring Ga)"}, "Au4": {"isomer_shift_mm_per_s": null, "quadrupole_splitting_mm_per_s": 0.91, "Vzz_1e21_V_per_m2": 8.45, "asymmetry": 0.25, "Vzz_axis": "along c"}}}, "ground_state": {"method": "r²SCAN", "program": "dft", "energy_above_hull_meV_per_atom": 0, "magnetic_order": "none"}, "notes_on_the_results": {"notes": ["The parameters are for atoms at rest. Velocities are for the γ ray of 77.3 keV. The splitting has the sign of eQVzz, for the ground level's tabulated quadrupole moment Q of +547 mb (Stone, IAEA, INDC(NDS)-0833, 2021). A site's number counts its element's sites in the structure's order.", "At Au1 the isomer shift comes out as +5.49 mm/s.", "At Au1 the quadrupole splitting comes out as 0.53 mm/s in size. That isn't given as a value, since a coarser mesh of k-points changes it by 0.26 mm/s.", "At Au2 the isomer shift comes out as +5.49 mm/s.", "At Au2 the quadrupole splitting comes out as 0.59 mm/s in size. That isn't given as a value, since a coarser mesh of k-points changes it by 0.16 mm/s.", "At Au3 the isomer shift comes out as +5.07 mm/s.", "At Au3, a coarser mesh of k-points changes the quadrupole splitting by 0.15 mm/s.", "At Au4 the isomer shift comes out as +5.55 mm/s.", "At Au4, a coarser mesh of k-points changes the quadrupole splitting by 0.09 mm/s.", "By Löwdin's projections in the DFT code, Au3's d orbitals hold 9.51 electrons, and dxy + dx²−y² − (dxz + dyz)/2 − dz² is 0.00, with z along the axis of Vzz; Au4's d orbitals hold 9.50 electrons, and dxy + dx²−y² − (dxz + dyz)/2 − dz² is −0.01, with z along the axis of Vzz. These counts move charge from anions to cations, so they compare only between sites with like neighbours, and to about 0.03 electron. A positive imbalance makes Vzz more positive, but uneven p orbitals, which aren't counted, often outweigh it.", "The isomer shift is against a source in Pt, from the density at the nucleus by a straight line that is fitted to the measured shifts of 12 sites. It misses those by nearly a fifth of their range, so the shift isn't given as a value."]}, "run_times": {"this_property": ["r²SCAN single point with electric field gradients (28 atoms, 243 k-points): 2.4 min on 4 vCPUs (Intel Xeon).", "r²SCAN single point with electric field gradients on a coarser k-mesh as a check (28 atoms, 100 k-points): 83 s on 4 vCPUs (Intel Xeon).", "r²SCAN single point (28 atoms, 243 k-points): 23 s on 16 vCPUs (AMD EPYC).", "Together these used 21 vCPU-minutes."]}}